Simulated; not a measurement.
{"formula": "PbTi3O7", "space_group": "P2_1/m", "property": "refractive index and optical absorption", "method": {"name": "r²SCAN by independent particles, moved to HSE06's gap, without excitons, local fields, phonons or spin–orbit coupling", "program": "dft", "known_error": "In our tests on 54 crystals with direct gaps over 1.2 eV, it missed the refractive index measured below the gap by 3% on average, while Abbe numbers were about a quarter too high, and absorption near the edge was often only half the measured."}, "notes": ["If p, d or f levels of Pb form a band edge, spin–orbit coupling mixes them, which can brighten a weak or forbidden transition, though not one that parity forbids, and can shrink the spread between polarisations.", "The onsets share the error of HSE06's gap. In our tests on 25 oxides of early transition metals to which it gave 2 to 4 eV, HSE06 missed the measured gap, mostly an edge of absorption, by 0.4 eV on average, and was usually too wide.", "Coordinates of k are in the reciprocal axes of the conventional cell.", "The remaining notes are on the crystal's structure and ground state.", "The gap in r²SCAN is typically 20 to 30% too narrow, by our tests."], "structure": {"cell": {"a": 6.607, "b": 3.805, "c": 10.757, "beta": 98.2}, "sites": [["Pb", "2e", 0.0042, 0.25, 0.1503], ["Ti", "2e", 0.2538, 0.25, 0.6553], ["Ti", "2e", 0.5517, 0.25, 0.8986], ["Ti", "2e", 0.6942, 0.25, 0.5653], ["O", "2e", 0.2504, 0.25, 0.8237], ["O", "2e", 0.3556, 0.25, 0.4787], ["O", "2e", 0.4741, 0.25, 0.0732], ["O", "2e", 0.566, 0.25, 0.7143], ["O", "2e", 0.7443, 0.25, 0.383], ["O", "2e", 0.8324, 0.25, 0.9443], ["O", "2e", 0.9553, 0.25, 0.629]], "relaxed_in": "r²SCAN", "starting_structure": "a calculated one from the Materials Project"}, "values": {"refractive_index_at_long_wavelengths": 2.33, "electronic_permittivity": 5.44, "refractive_index_at_589_nm": 2.43, "refractive_index_at_589_nm_by_polarisation": {"perpendicular to the ab plane": 2.39, "along b": 2.42, "along a": 2.47}, "birefringence_at_long_wavelengths": 0.062, "birefringence_at_589_nm": 0.076, "abbe_number": 19, "onset_of_direct_absorption_at_1_per_μm_eV": 3.73, "onset_above_band_gap_eV": 0.42, "onset_of_direct_absorption_at_10_per_μm_eV": 4.31, "direct_absorption_at_589_nm_per_μm": 0, "efficiency_of_an_ideal_solar_cell_0.5_μm_thick_by_direct_absorption_percent": 0.3}, "ground_state": {"method": "r²SCAN", "program": "dft", "energy_above_hull_meV_per_atom": 0, "magnetic_order": "none"}, "notes_on_the_results": {"notes": ["Every transition is moved up by 0.97 eV, which makes the least direct gap 3.68 eV, as in HSE06. The band gap in HSE06 is 3.32 eV, and without phonons nothing is absorbed between the two.", "The transition across r²SCAN's least direct gap, at a point near k = (0.39, 0.43, −0.22), is weak: its Kane energy 2|p|²/m is 0.01 eV, as a mean over polarisations. The first transition at that point whose mean Kane energy is 1 eV or more lies 2.31 eV higher.", "Some polarisation reaches 1 per μm at 3.70 eV, and at 4.19 eV all of them do, a spread of 0.49 eV.", "Up to 11 eV, the mean ε₂, smoothed, has peaks of 8.5 at 5.6 eV and 7.7 at 8.2 eV."]}, "run_times": {"this_property": ["HSE06 single point with band energies (22 atoms, 36 k-points, bands at 5 k-points): 1.8 min on 16 vCPUs (AMD EPYC).", "r²SCAN single point with independent-particle optics, 2 runs (22 atoms, 60 k-points): 61 s (1 k-point for the optics, 64 empty bands) and 7.7 min (91 empty bands) on 4 vCPUs.", "Together these used 64 vCPU-minutes."]}}